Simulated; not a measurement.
{"formula": "Rh2GaAl8", "space_group": "C2/m", "property": "electric field gradients and quadrupole couplings", "method": {"name": "r²SCAN", "program": "dft", "known_error": "In our tests on 74 crystals, 83 quadrupole couplings of various elements lay typically 10% from the measured ones, and within 25% four times in five, though small ones can be far off."}, "notes": ["The gradients are for atoms at rest. Vzz is the tensor's principal value of largest size. A coupling is the size of eQVzz/h, for the isotope's tabulated quadrupole moment Q (Stone, IAEA, INDC(NDS)-0833, 2021). A site's number counts its element's sites in the structure's order."], "caution": "Some of these results are doubtful; see the notes after them.", "structure": {"cell": {"a": 6.962, "b": 13.875, "c": 4.752, "beta": 132.38}, "sites": [["Rh", "4g", 0, 0.341, 0], ["Ga", "2a", 0, 0, 0], ["Al", "4h", 0, 0.1033, 0.5], ["Al", "4i", 0.4477, 0, 0.6988], ["Al", "8j", 0.2461, 0.3168, 0.7505]], "relaxed_in": "r²SCAN", "starting_structure": "a calculated one from the Alexandria database"}, "values": {"sites": {"Rh": {"Vzz_1e21_V_per_m2": -2.45, "asymmetry": 0.6}, "Ga": {"Vzz_1e21_V_per_m2": -3.82, "asymmetry": 0.57, "isotope": "69Ga", "quadrupole_coupling_size_MHz": 15.8, "highest_NQR_line_MHz": 8.32}, "Al1": {"Vzz_1e21_V_per_m2": -2.17, "asymmetry": 0.75, "Vzz_axis": "at 17° to its shortest bond (to Rh)", "isotope": "27Al", "quadrupole_coupling_size_MHz": 7.7, "highest_NQR_line_MHz": 2.12}, "Al2": {"Vzz_1e21_V_per_m2": 4.17, "asymmetry": 0.61, "Vzz_axis": "at 82° to its shortest bond (to Al)", "isotope": "27Al", "quadrupole_coupling_size_MHz": 14.8, "highest_NQR_line_MHz": 4.17}, "Al3": {"Vzz_1e21_V_per_m2": -2.67, "asymmetry": 0.96, "Vzz_axis": "at 24° to its shortest bond (to Al)", "isotope": "27Al", "quadrupole_coupling_size_MHz": 9.47, "highest_NQR_line_MHz": 2.52}}}, "ground_state": {"method": "r²SCAN", "program": "dft", "energy_above_hull_meV_per_atom": 50, "magnetic_order": "none"}, "notes_on_the_results": {"notes": ["By Löwdin's projections, Al1's p orbital along the axis of Vzz holds 0.76 electrons, and the two across it 0.62 each on average; Al2's p orbital along the axis of Vzz holds 0.56 electrons, and the two across it 0.76 each on average; Al3's p orbital along the axis of Vzz holds 0.78 electrons, and the two across it 0.67 each on average. These counts move charge from anions to cations, so they compare only between sites with like neighbours, and to about 0.03 electron. In our tests such counts followed large changes of a gradient, but not always those of about 10%.", "At Rh and Ga, a coarser mesh of k-points may change the gradient by up to a quarter, or by 0.04 × 10²¹ V/m² where it is small.", "Where the asymmetry is near 1, Vzz's sign and axis say little."]}, "run_times": {"this_property": ["r²SCAN single point with electric field gradients, 2 runs (11 atoms): 6 s (540 k-points) and 16 s (1,080 k-points) on 16 vCPUs (AMD EPYC).", "r²SCAN single point (11 atoms, 540 k-points): 11 s on 16 vCPUs (AMD EPYC).", "Together these used 8.8 vCPU-minutes."]}}